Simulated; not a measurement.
{"formula": "InSbS4", "space_group": "Imma", "property": "spin–orbit splittings at the band edges", "method": {"name": "r²SCAN with spin–orbit coupling", "program": "dft", "known_error": "In our tests on 11 semiconductors with no atom heavier than tellurium, r²SCAN's split-off energies were typically 5% under the measured ones (in Carrier and Wei, arXiv:cond-mat/0403409), while its gaps are usually too narrow, and its spin splittings have had only one test against measurement (Sakano et al., arXiv:1205.3005)."}, "notes": ["The bands, and so the gap, were made self-consistent with spin–orbit coupling, with no atom moved.", "The crystal has an inversion, which with time reversal keeps every level twofold, so no band's spins are split.", "Coordinates of k are in the reciprocal axes of the conventional cell."], "caution": "The crystal's structure or ground state is in some doubt; see the notes after the results.", "values": {"r²SCAN_gap_without_the_coupling_eV": 0.29, "r²SCAN_gap_with_the_coupling_eV": 0.3, "valence_top_at": "near k = (0, 0, 0.83)", "conduction_bottom_at": "Γ", "valence_spin_splitting_meV": 0, "valence_spin_splitting_coefficient_α_eV_Å": 0, "conduction_spin_splitting_meV": 0, "conduction_spin_splitting_coefficient_α_eV_Å": 0}, "structure": {"cell": {"a": 7.284, "b": 7.559, "c": 10.475}, "sites": [["In", "4a", 0, 0, 0], ["Sb", "4c", 0.25, 0.25, 0.25], ["S", "8h", 0, 0.0116, 0.2543], ["S", "8i", 0.249, 0.25, 0.0126]], "relaxed_in": "r²SCAN", "starting_structure": "a calculated one from the Alexandria database"}, "ground_state": {"method": "r²SCAN", "program": "dft", "energy_above_hull_meV_per_atom": 73, "magnetic_order": "none"}, "notes_on_the_results": {"notes": ["Without the coupling, neither edge is a threefold level that lies clear of the other bands, so no split-off energy is given.", "The remaining notes are on the crystal's structure and ground state.", "In r²SCAN, a gap as narrow as this crystal's is often half the real one, or less."]}, "run_times": {"this_property": ["r²SCAN+SOC single point with band energies (12 atoms, 72 k-points, with a search for the band edges over many further k-points): 25 s on 16 vCPUs (AMD EPYC)."]}}